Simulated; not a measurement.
{"material": "amorphous Ta₀.₈Si₀.₂O₂.₄ on Si", "family": "amorphous insulators on silicon, germanium and other cubic channels", "design": {"channel": "Si", "host": "Ta", "guest": "Si", "share": 0.2, "nitrogen": 0}, "what": "one cell of amorphous Ta₀.₈Si₀.₂O₂.₄", "formula": "Ta24O72Si6", "method": "Quenched from the melt with the learned potential PET-MAD, which also gave the vibrations, and relaxed with its cell in r²SCAN (our DFT code). The gap with vibrations is from one snapshot, so its difference from the gap at rest is noisy. A gap is at Γ. It passes over one filled level for every 20 anions, and up to as many empty ones that are spread over fewer than ten atoms. The optical permittivity is from r²SCAN in VASP.", "check_against_measurements": {"summary": "This method failed its check, against internal photoemission from one group on 12 channels and photoemission from seven groups on silicon. Between channels, a change in the insulator's conduction edge over the channel's valence edge was 0.68 eV off (root mean square), where 0.5 was allowed and predicting no change gives 0.70. A change of insulator was 0.69 eV off for electrons, against 0.64, and 0.87 for holes, against 0.92. Without silica, both were about twice as far off as predicting no change. Against internal photoemission, the conduction edges of insulators other than silica lay 0.5 eV too low on silicon, on average, and 0.5 eV too high on germanium. Barriers for holes were 0.7 eV too high on average, and Al₂O₃'s and HfO₂'s on silicon 0.9 to 2.3 eV too high. Nine of the alloy channels weren't compared, SiGe among them. The channel's gap, which the barrier for electrons subtracts, is unchecked, as are the density, the permittivity and the bonds.", "properties": {}}, "caveats": ["By our own rule, a cell is partly crystallised if its cations' strongest Bragg peak is over half a perfect crystal's. Glassy ones have 0.15 to 0.4 of it, and some lie between.", "The hybrid's gaps of these glasses can miss those of real films by about 2 eV either way. Silica's is 9.9 eV against a measured 8.9 (Afanas'ev and Stesmans, 2000)."], "quench_ps": 13.8, "partly_crystallised": false, "density_g_cm3": 5.766, "optical_permittivity_zz": 3.386, "gap_ev": {"r2scan": 4.142, "hse06": 5.065, "dielectric_dependent_pbe0": 6.264, "dielectric_dependent_pbe0_with_vibrations": 6.015}, "cations": {"Si": {"anions_around": 4.0, "median_bond_angstrom": 1.626}, "Ta": {"anions_around": 5.292, "median_bond_angstrom": 1.934}}, "largest_force_left_ev_angstrom": 0.061, "structure_from_learned_potential": {"lattice_angstrom": [[11.814, 0.0, 0.0], [0.0, 11.814, 0.0], [0.0, 0.0, 11.814]], "sites_fractional": [["Si", 0.9481, 0.2657, 0.4583], ["Ta", 0.833, 0.6996, 0.1221], ["O", 0.328, 0.783, 0.4328], ["O", 0.8586, 0.1554, 0.0077], ["Ta", 0.9554, 0.1944, 0.119], ["O", 0.9329, 0.5547, 0.5476], ["O", 0.1458, 0.0262, 0.8219], ["Ta", 0.8783, 0.0015, 0.3669], ["O", 0.9413, 0.1003, 0.238], ["O", 0.8287, 0.3641, 0.782], ["Si", 0.9289, 0.4728, 0.1982], ["O", 0.5829, 0.5695, 0.0049], ["O", 0.6693, 0.7216, 0.4078], ["O", 0.544, 0.1158, 0.9305], ["Ta", 0.2038, 0.0908, 0.9599], ["Ta", 0.8606, 0.4996, 0.6776], ["O", 0.6126, 0.7707, 0.8537], ["O", 0.3773, 0.6864, 0.6665], ["O", 0.1932, 0.5031, 0.3041], ["O", 0.5308, 0.3611, 0.1406], ["Ta", 0.9599, 0.6503, 0.4073], ["O", 0.9904, 0.9719, 0.6655], ["O", 0.7631, 0.9265, 0.461], ["O", 0.2031, 0.6733, 0.1366], ["O", 0.6578, 0.2073, 0.0718], ["O", 0.3921, 0.191, 0.607], ["O", 0.1286, 0.6964, 0.6816], ["O", 0.9163, 0.3393, 0.1693], ["Si", 0.6874, 0.9205, 0.1466], ["O", 0.5715, 0.8334, 0.5677], ["Ta", 0.2098, 0.3458, 0.3326], ["Ta", 0.4504, 0.536, 0.6552], ["O", 0.149, 0.8589, 0.5402], ["Ta", 0.0239, 0.8211, 0.6248], ["Ta", 0.0538, 0.6628, 0.813], ["O", 0.2054, 0.3313, 0.1782], ["O", 0.2084, 0.4606, 0.9745], ["O", 0.4504, 0.1498, 0.1943], ["O", 0.2083, 0.0188, 0.4132], ["Ta", 0.1974, 0.5139, 0.1401], ["Ta", 0.6673, 0.6371, 0.8709], ["O", 0.6621, 0.4912, 0.4032], ["O", 0.5592, 0.5484, 0.7607], ["O", 0.777, 0.6118, 0.7464], ["Ta", 0.2877, 0.0857, 0.5398], ["O", 0.1852, 0.9389, 0.0197], ["O", 0.7501, 0.1327, 0.8058], ["O", 0.8172, 0.5409, 0.1556], ["O", 0.2158, 0.2391, 0.8622], ["O", 0.9644, 0.784, 0.0765], ["Ta", 0.1237, 0.8024, 0.0787], ["O", 0.7285, 0.4467, 0.6021], ["Ta", 0.7008, 0.1044, 0.9551], ["Ta", 0.7033, 0.3499, 0.4763], ["O", 0.556, 0.915, 0.3737], ["O", 0.8826, 0.715, 0.2832], ["Ta", 0.8383, 0.2296, 0.7086], ["O", 0.0015, 0.9176, 0.3805], ["O", 0.3335, 0.4611, 0.7463], ["Ta", 0.4579, 0.0081, 0.2838], ["O", 0.1019, 0.7047, 0.3902], ["O", 0.0972, 0.1632, 0.054], ["O", 0.4239, 0.1035, 0.4143], ["O", 0.9788, 0.1652, 0.7597], ["O", 0.3573, 0.9457, 0.5991], ["O", 0.1377, 0.7121, 0.9367], ["O", 0.4991, 0.6181, 0.5053], ["Si", 0.6483, 0.8516, 0.4525], ["O", 0.9541, 0.7755, 0.7784], ["Ta", 0.4304, 0.2754, 0.47], ["O", 0.3326, 0.9229, 0.2704], ["O", 0.775, 0.9654, 0.2407], ["O", 0.9903, 0.5202, 0.788], ["O", 0.3452, 0.123, 0.0087], ["O", 0.7006, 0.7823, 0.1447], ["O", 0.7317, 0.2275, 0.5881], ["O", 0.1301, 0.8597, 0.2256], ["O", 0.363, 0.524, 0.119], ["O", 0.2604, 0.2345, 0.4508], ["O", 0.9189, 0.7648, 0.5265], ["Ta", 0.2929, 0.3731, 0.8772], ["Si", 0.591, 0.6075, 0.3996], ["Si", 0.068, 0.0719, 0.7189], ["O", 0.9201, 0.1294, 0.4585], ["O", 0.9406, 0.3105, 0.5887], ["O", 0.9539, 0.5062, 0.3274], ["O", 0.4736, 0.4007, 0.5694], ["O", 0.5386, 0.6009, 0.2703], ["O", 0.5595, 0.9613, 0.1605], ["O", 0.0598, 0.301, 0.3867], ["Ta", 0.5151, 0.5144, 0.1363], ["Ta", 0.4923, 0.2131, 0.0567], ["O", 0.1583, 0.1159, 0.6264], ["O", 0.3715, 0.3754, 0.3562], ["Ta", 0.1891, 0.865, 0.3756], ["O", 0.421, 0.3296, 0.9534], ["Ta", 0.4138, 0.8011, 0.5626], ["O", 0.7261, 0.9618, 0.0192], ["O", 0.0353, 0.5151, 0.1209], ["O", 0.797, 0.6638, 0.9691], ["O", 0.8346, 0.3186, 0.3945], ["O", 0.5816, 0.2659, 0.4144]]}, "structure_after_r2scan": {"lattice_angstrom": [[11.864, -0.344, 0.165], [-0.344, 11.772, -0.062], [0.165, -0.062, 11.689]], "sites_fractional": [["Si", 0.9416, 0.2792, 0.4614], ["Ta", 0.8403, 0.6996, 0.1285], ["O", 0.3179, 0.7828, 0.4397], ["O", 0.8494, 0.1402, 0.0071], ["Ta", 0.9495, 0.1886, 0.1123], ["O", 0.9482, 0.5355, 0.5437], ["O", 0.118, 0.026, 0.8222], ["Ta", 0.8781, 0.0049, 0.3719], ["O", 0.9374, 0.1051, 0.2412], ["O", 0.8142, 0.3417, 0.7855], ["Si", 0.9394, 0.469, 0.1821], ["O", 0.6111, 0.5609, 0.9962], ["O", 0.6676, 0.7436, 0.399], ["O", 0.5315, 0.0775, 0.9484], ["Ta", 0.1963, 0.0935, 0.9512], ["Ta", 0.8815, 0.4729, 0.6782], ["O", 0.6516, 0.7751, 0.8611], ["O", 0.3883, 0.6912, 0.6549], ["O", 0.203, 0.5181, 0.2931], ["O", 0.5174, 0.3549, 0.1382], ["Ta", 0.9496, 0.6363, 0.4113], ["O", 0.9776, 0.9805, 0.6447], ["O", 0.749, 0.948, 0.4696], ["O", 0.2163, 0.6767, 0.1028], ["O", 0.6541, 0.2256, 0.0315], ["O", 0.3807, 0.2167, 0.6059], ["O", 0.0624, 0.6937, 0.6964], ["O", 0.9149, 0.3339, 0.1588], ["Si", 0.6919, 0.9028, 0.1564], ["O", 0.5788, 0.8268, 0.594], ["Ta", 0.2132, 0.3607, 0.34], ["Ta", 0.4685, 0.5473, 0.6444], ["O", 0.1328, 0.85, 0.5505], ["Ta", 0.9913, 0.8184, 0.6291], ["Ta", 0.9724, 0.671, 0.8344], ["O", 0.2225, 0.3341, 0.1872], ["O", 0.2381, 0.4478, 0.9715], ["O", 0.4696, 0.1317, 0.1885], ["O", 0.2071, 0.0136, 0.421], ["Ta", 0.2145, 0.5191, 0.1302], ["Ta", 0.6908, 0.6378, 0.8637], ["O", 0.6959, 0.5156, 0.4129], ["O", 0.5762, 0.5725, 0.7495], ["O", 0.8126, 0.6074, 0.7484], ["Ta", 0.2859, 0.0917, 0.5396], ["O", 0.1869, 0.94, 0.0149], ["O", 0.7331, 0.1047, 0.7958], ["O", 0.8352, 0.5361, 0.1353], ["O", 0.226, 0.2307, 0.8478], ["O", 0.9628, 0.8035, 0.099], ["Ta", 0.1251, 0.8038, 0.0784], ["O", 0.7332, 0.4496, 0.6173], ["Ta", 0.6904, 0.0915, 0.9513], ["Ta", 0.6947, 0.3634, 0.485], ["O", 0.5211, 0.905, 0.4207], ["O", 0.8705, 0.7005, 0.2874], ["Ta", 0.8222, 0.212, 0.7043], ["O", 0.9931, 0.9189, 0.3874], ["O", 0.3529, 0.4585, 0.7303], ["Ta", 0.4599, 0.0053, 0.2961], ["O", 0.0908, 0.6987, 0.395], ["O", 0.0925, 0.1649, 0.0457], ["O", 0.4292, 0.1109, 0.4216], ["O", 0.9679, 0.1676, 0.7523], ["O", 0.3561, 0.958, 0.6047], ["O", 0.0813, 0.7154, 0.9397], ["O", 0.5092, 0.6153, 0.4918], ["Si", 0.6409, 0.8586, 0.4712], ["O", 0.9182, 0.8109, 0.7816], ["Ta", 0.4323, 0.2891, 0.466], ["O", 0.333, 0.9242, 0.2746], ["O", 0.7872, 0.944, 0.2447], ["O", 0.9842, 0.5085, 0.7995], ["O", 0.3346, 0.135, 0.0112], ["O", 0.7013, 0.7657, 0.1347], ["O", 0.7186, 0.2304, 0.5849], ["O", 0.1366, 0.842, 0.2333], ["O", 0.3824, 0.5404, 0.1154], ["O", 0.2664, 0.2308, 0.4295], ["O", 0.8929, 0.748, 0.525], ["Ta", 0.3119, 0.3662, 0.8617], ["Si", 0.6101, 0.6145, 0.394], ["Si", 0.0543, 0.0741, 0.7128], ["O", 0.9177, 0.1411, 0.463], ["O", 0.9334, 0.3196, 0.5971], ["O", 0.958, 0.5026, 0.3133], ["O", 0.5136, 0.4051, 0.5654], ["O", 0.567, 0.5878, 0.2638], ["O", 0.5689, 0.9313, 0.2011], ["O", 0.0608, 0.3192, 0.3989], ["Ta", 0.529, 0.5098, 0.1278], ["Ta", 0.4881, 0.2058, 0.0478], ["O", 0.1584, 0.122, 0.6296], ["O", 0.366, 0.4111, 0.39], ["Ta", 0.1831, 0.8547, 0.3911], ["O", 0.4393, 0.3214, 0.9296], ["Ta", 0.4174, 0.8191, 0.5595], ["O", 0.7141, 0.9581, 0.0311], ["O", 0.0542, 0.5027, 0.1084], ["O", 0.8357, 0.6645, 0.9567], ["O", 0.8303, 0.33, 0.4046], ["O", 0.5798, 0.2838, 0.3966]]}, "run_times": ["r²SCAN and HSE06 on the channel's crystal in our DFT code (8 atoms): 26 s on 16 vCPUs (Intel Xeon).", "melt, quench and vibrations of the glass with PET-MAD, 6 runs (102 atoms): 1,055 to 2,287 s each on 4 vCPUs (AMD EPYC, Intel Xeon).", "r²SCAN relaxation of the glass in our DFT code, 6 runs (102 atoms): 179 to 364 s each on 16 vCPUs (AMD EPYC, Intel Xeon).", "levels of the glass in our DFT code, once with HSE06 and twice with dielectric-dependent PBE0, 6 runs (102 atoms): 189 to 661 s each on 16 vCPUs (AMD EPYC, Intel Xeon).", "melt and quench of the insulator on the channel with PET-MAD, 10 runs (223 atoms): 658 to 1,407 s each on 16 vCPUs (AMD EPYC, Intel Xeon).", "r²SCAN relaxation of the stack in our DFT code, 10 runs (223 atoms): 102 to 227 s each on 16 vCPUs (AMD EPYC)."]}